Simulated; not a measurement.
{"material": "amorphous Y₀.₈Ti₀.₂O₁.₆ on InAlAs₂", "family": "amorphous insulators on silicon, germanium and other cubic channels", "design": {"channel": "InAlAs2", "host": "Y", "guest": "Ti", "share": 0.2, "nitrogen": 0}, "what": "one periodic stack of amorphous Y₀.₈Ti₀.₂O₁.₆ and InAlAs₂(001), with two interfaces", "formula": "Al24In24Ti11Y44As40O100", "method": "A stack is periodic, with two abrupt interfaces on InAlAs₂(001), and has no native oxide, interlayer, hydrogen or fixed charge. Both of the channel's faces end in Al and In. The insulator has just enough extra anions to take the electrons of the faces' cut bonds. The channel is an unstrained, ordered cell of eight atoms, and not a random alloy. The insulator was melted and quenched between the faces by the learned potential PET-MAD, with every mass set to 25 u, under restraints that keep the channel whole, its back bonds free of anions, the anions apart and the film unpolarised. Then r²SCAN relaxed it for up to about eight steps at one k-point, with the channel's inner planes held, and lined up the two sides by the potentials at their atoms. The insulator's edges are medians over 6 cells of the glass alone, which PET-MAD quenched and r²SCAN relaxed. They are from PBE0 with 1/ε∞ of exact exchange, in one snapshot of PET-MAD's zero-point and 300 K vibrations. The channel's edges are HSE06's at r²SCAN's lattice, with the valence edge raised as spin–orbit coupling raises r²SCAN's. The code is our DFT code, but for the channel's lattice and spin–orbit shift and the glass's ε∞, which are VASP's.", "check_against_measurements": {"summary": "This method failed its check, against internal photoemission from one group on 12 channels and photoemission from seven groups on silicon. Between channels, a change in the insulator's conduction edge over the channel's valence edge was 0.68 eV off (root mean square), where 0.5 was allowed and predicting no change gives 0.70. A change of insulator was 0.69 eV off for electrons, against 0.64, and 0.87 for holes, against 0.92. Without silica, both were about twice as far off as predicting no change. Against internal photoemission, the conduction edges of insulators other than silica lay 0.5 eV too low on silicon, on average, and 0.5 eV too high on germanium. Barriers for holes were 0.7 eV too high on average, and Al₂O₃'s and HfO₂'s on silicon 0.9 to 2.3 eV too high. Nine of the alloy channels weren't compared, SiGe among them. The channel's gap, which the barrier for electrons subtracts, is unchecked, as are the density, the permittivity and the bonds.", "properties": {}}, "caveats": ["The potential feels no long-range field, and it sets where the ions near the interface end up, and so the interface's dipole. Melting eight pairs again in r²SCAN moved their mean barriers by up to 0.7 eV, and the standard errors leave that out.", "A stack has a gap if r²SCAN gives it over 0.3 eV at its one k-point. The others are averaged in, and the mean is unsound if they are the majority.", "By our own rule, a cell is partly crystallised if its cations' strongest Bragg peak is over half a perfect crystal's. Glassy ones have 0.15 to 0.4 of it, and some lie between.", "The hybrid's gaps of these glasses can miss those of real films by about 2 eV either way. Silica's is 9.9 eV against a measured 8.9 (Afanas'ev and Stesmans, 2000)."], "this_stack": {"electron_barrier_ev": 1.516, "hole_barrier_ev": 2.63, "r2scan_gap_at_one_k_point_ev": 1.852}, "mean_of_all_stacks": {"electron_barrier_ev": 1.624, "hole_barrier_ev": 2.523, "percent_with_a_gap": 100.0}, "partly_crystallised": false, "strongest_bragg_peak_of_the_cations": 0.204, "mean_atom_of_the_channel_faces": {"bonds_to_insulator_anions": 2.0, "bonds_to_insulator_cations": 0.0, "bonds_along_the_face": 0.0, "share_with_under_four_bonds": 0.0}, "largest_force_left_ev_angstrom": 0.071, "quench_ps": 13.8, "structure_from_learned_potential": {"lattice_angstrom": [[11.771, 0.0, 0.0], [0.0, 11.771, 0.0], [0.0, 0.0, 33.461]], "sites_fractional": [["Al", 0.0317, 0.9829, 0.4514], ["In", 0.2816, 0.2967, 0.4323], ["Al", 0.9737, 0.494, 0.4368], ["In", 0.2791, 0.7623, 0.4519], ["Al", 0.4728, 0.0101, 0.439], ["In", 0.7767, 0.2656, 0.4351], ["Al", 0.5027, 0.4908, 0.4384], ["In", 0.6995, 0.7101, 0.4414], ["As", 0.1098, 0.3845, 0.3945], ["As", 0.3787, 0.1346, 0.3916], ["As", 0.1208, 0.8564, 0.4017], ["As", 0.3912, 0.6316, 0.3989], ["As", 0.6132, 0.3629, 0.3931], ["As", 0.9098, 0.1181, 0.4018], ["As", 0.6065, 0.8797, 0.4001], ["As", 0.8712, 0.635, 0.396], ["Al", 0.0036, 0.2486, 0.3525], ["In", 0.2421, 0.9934, 0.3534], ["Al", 0.9983, 0.7502, 0.3531], ["In", 0.2536, 0.5088, 0.3527], ["Al", 0.501, 0.2488, 0.3489], ["In", 0.757, 0.0027, 0.356], ["Al", 0.5, 0.7534, 0.3524], ["In", 0.7458, 0.4974, 0.3518], ["As", 0.1142, 0.125, 0.3078], ["As", 0.3858, 0.375, 0.3078], ["As", 0.1142, 0.625, 0.3078], ["As", 0.3858, 0.875, 0.3078], ["As", 0.6142, 0.125, 0.3078], ["As", 0.8858, 0.375, 0.3078], ["As", 0.6142, 0.625, 0.3078], ["As", 0.8858, 0.875, 0.3078], ["Al", 0.0, 0.0, 0.2638], ["In", 0.25, 0.25, 0.2638], ["Al", 0.0, 0.5, 0.2638], ["In", 0.25, 0.75, 0.2638], ["Al", 0.5, 0.0, 0.2638], ["In", 0.75, 0.25, 0.2638], ["Al", 0.5, 0.5, 0.2638], ["In", 0.75, 0.75, 0.2638], ["As", 0.1142, 0.375, 0.2199], ["As", 0.3858, 0.125, 0.2199], ["As", 0.1142, 0.875, 0.2199], ["As", 0.3858, 0.625, 0.2199], ["As", 0.6142, 0.375, 0.2199], ["As", 0.8858, 0.125, 0.2199], ["As", 0.6142, 0.875, 0.2199], ["As", 0.8858, 0.625, 0.2199], ["Al", 0.0, 0.25, 0.1759], ["In", 0.25, 0.0, 0.1759], ["Al", 0.0, 0.75, 0.1759], ["In", 0.25, 0.5, 0.1759], ["Al", 0.5, 0.25, 0.1759], ["In", 0.75, 0.0, 0.1759], ["Al", 0.5, 0.75, 0.1759], ["In", 0.75, 0.5, 0.1759], ["As", 0.1142, 0.125, 0.1319], ["As", 0.3858, 0.375, 0.1319], ["As", 0.1142, 0.625, 0.1319], ["As", 0.3858, 0.875, 0.1319], ["As", 0.6142, 0.125, 0.1319], ["As", 0.8858, 0.375, 0.1319], ["As", 0.6142, 0.625, 0.1319], ["As", 0.8858, 0.875, 0.1319], ["Al", 0.9979, 0.0024, 0.0894], ["In", 0.252, 0.2499, 0.0879], ["Al", 0.9999, 0.5021, 0.0885], ["In", 0.257, 0.7431, 0.0861], ["Al", 0.5017, 0.0001, 0.0874], ["In", 0.743, 0.2569, 0.0845], ["Al", 0.5027, 0.4985, 0.0848], ["In", 0.7483, 0.752, 0.0879], ["As", 0.1295, 0.3927, 0.0462], ["As", 0.3844, 0.1193, 0.0438], ["As", 0.101, 0.8629, 0.0491], ["As", 0.4058, 0.6338, 0.0377], ["As", 0.5987, 0.3671, 0.0341], ["As", 0.8993, 0.1406, 0.0446], ["As", 0.621, 0.8831, 0.0413], ["As", 0.8782, 0.6195, 0.0448], ["Al", 0.041, 0.2509, 0.0022], ["In", 0.2207, 0.0039, 0.01], ["Al", 0.9783, 0.7547, 0.0008], ["In", 0.2909, 0.4799, 0.9981], ["Al", 0.4563, 0.2374, 0.9871], ["In", 0.7817, 0.9959, 0.0043], ["Al", 0.5398, 0.7514, 0.9902], ["In", 0.7278, 0.5212, 0.9986], ["Y", 0.6281, 0.7211, 0.9052], ["Ti", 0.8241, 0.5341, 0.6401], ["O", 0.1393, 0.9961, 0.4872], ["O", 0.8218, 0.6004, 0.6901], ["O", 0.517, 0.1472, 0.9517], ["O", 0.9263, 0.4099, 0.7236], ["O", 0.3974, 0.1018, 0.6347], ["Y", 0.7122, 0.268, 0.818], ["Y", 0.5112, 0.5154, 0.6749], ["O", 0.6211, 0.5584, 0.4605], ["Y", 0.3426, 0.6712, 0.5785], ["Y", 0.0842, 0.4438, 0.8271], ["O", 0.7182, 0.8888, 0.7168], ["O", 0.061, 0.8915, 0.7405], ["Ti", 0.0842, 0.1702, 0.5868], ["O", 0.7845, 0.3829, 0.6453], ["Y", 0.3051, 0.5158, 0.8817], ["Ti", 0.1175, 0.433, 0.6033], ["O", 0.7778, 0.0966, 0.8552], ["O", 0.5129, 0.7699, 0.5724], ["O", 0.0533, 0.5711, 0.4712], ["O", 0.1276, 0.4843, 0.5481], ["Y", 0.0034, 0.5815, 0.7274], ["O", 0.9187, 0.0566, 0.7467], ["Y", 0.527, 0.9585, 0.6047], ["O", 0.8639, 0.4132, 0.4562], ["Y", 0.4856, 0.8448, 0.5131], ["Ti", 0.4148, 0.7689, 0.6833], ["O", 0.6251, 0.4135, 0.7924], ["Y", 0.3115, 0.5776, 0.7657], ["O", 0.1214, 0.3367, 0.7763], ["O", 0.5348, 0.1909, 0.8041], ["O", 0.3335, 0.7294, 0.5124], ["Y", 0.311, 0.0839, 0.5108], ["Y", 0.7814, 0.7932, 0.6683], ["O", 0.4062, 0.4952, 0.5683], ["Y", 0.0289, 0.7235, 0.6141], ["O", 0.978, 0.5024, 0.6324], ["O", 0.0679, 0.8544, 0.8908], ["O", 0.8296, 0.487, 0.9482], ["O", 0.9023, 0.3231, 0.8212], ["Y", 0.5998, 0.7885, 0.7537], ["O", 0.7159, 0.0253, 0.5347], ["O", 0.8211, 0.1435, 0.6649], ["O", 0.9151, 0.8655, 0.8133], ["O", 0.749, 0.3036, 0.8891], ["Y", 0.6529, 0.2507, 0.6504], ["O", 0.1429, 0.9241, 0.8086], ["Y", 0.7325, 0.451, 0.5064], ["O", 0.841, 0.6791, 0.615], ["O", 0.2908, 0.1086, 0.8992], ["O", 0.0162, 0.1057, 0.8181], ["O", 0.0865, 0.6805, 0.676], ["O", 0.8985, 0.8687, 0.9828], ["O", 0.9205, 0.9349, 0.4823], ["Y", 0.6988, 0.7127, 0.573], ["Y", 0.0328, 0.0179, 0.6918], ["O", 0.3078, 0.8651, 0.8829], ["O", 0.2063, 0.305, 0.58], ["O", 0.4685, 0.6686, 0.7826], ["Y", 0.6634, 0.1362, 0.9102], ["Y", 0.75, 0.4625, 0.7412], ["O", 0.6861, 0.7958, 0.5023], ["O", 0.4591, 0.6289, 0.8726], ["O", 0.6908, 0.8736, 0.6186], ["Y", 0.2459, 0.8725, 0.7523], ["O", 0.622, 0.3934, 0.7042], ["O", 0.2505, 0.7345, 0.7982], ["O", 0.3961, 0.956, 0.801], ["O", 0.0455, 0.6867, 0.9616], ["O", 0.1978, 0.0727, 0.5645], ["O", 0.3936, 0.4185, 0.464], ["O", 0.5768, 0.1517, 0.703], ["Y", 0.7358, 0.0716, 0.7279], ["O", 0.6225, 0.5678, 0.5428], ["O", 0.3759, 0.9149, 0.4619], ["Y", 0.9647, 0.2414, 0.7653], ["Ti", 0.5166, 0.0412, 0.8161], ["Y", 0.1961, 0.7587, 0.9282], ["O", 0.5499, 0.0185, 0.8706], ["Y", 0.192, 0.2346, 0.9303], ["O", 0.6076, 0.781, 0.8364], ["O", 0.8607, 0.8653, 0.5589], ["O", 0.2732, 0.4859, 0.8197], ["O", 0.5526, 0.7002, 0.6934], ["Ti", 0.0001, 0.9682, 0.7864], ["O", 0.6482, 0.561, 0.6209], ["O", 0.1629, 0.3813, 0.8892], ["O", 0.2385, 0.2434, 0.4888], ["O", 0.1408, 0.1491, 0.9879], ["O", 0.1553, 0.6297, 0.8771], ["O", 0.699, 0.2708, 0.4898], ["O", 0.2679, 0.9092, 0.9611], ["Y", 0.5964, 0.1781, 0.532], ["Y", 0.5078, 0.301, 0.7464], ["O", 0.6348, 0.6511, 0.9703], ["O", 0.2282, 0.9846, 0.6921], ["O", 0.1743, 0.5184, 0.7182], ["Y", 0.9417, 0.2979, 0.665], ["O", 0.102, 0.1084, 0.6348], ["O", 0.2885, 0.7122, 0.7115], ["O", 0.0102, 0.3069, 0.6038], ["Y", 0.3681, 0.2689, 0.6087], ["O", 0.7879, 0.0594, 0.9457], ["Y", 0.2458, 0.9815, 0.6237], ["O", 0.5086, 0.3715, 0.6302], ["O", 0.4284, 0.9805, 0.5514], ["O", 0.5075, 0.0819, 0.4822], ["Y", 0.4068, 0.0603, 0.699], ["O", 0.041, 0.0954, 0.9051], ["O", 0.7736, 0.8414, 0.8971], ["O", 0.6437, 0.3544, 0.561], ["O", 0.0437, 0.7221, 0.5434], ["O", 0.3511, 0.2086, 0.7291], ["O", 0.9441, 0.4802, 0.8793], ["O", 0.7054, 0.6325, 0.7677], ["O", 0.6396, 0.1176, 0.603], ["O", 0.3968, 0.8673, 0.6411], ["O", 0.2428, 0.5603, 0.9453], ["O", 0.7652, 0.2419, 0.7577], ["Ti", 0.8013, 0.4562, 0.8968], ["Y", 0.1674, 0.0036, 0.8673], ["Y", 0.4068, 0.9794, 0.9241], ["Y", 0.9191, 0.9312, 0.9223], ["O", 0.3983, 0.4464, 0.7252], ["O", 0.1526, 0.8506, 0.5951], ["Y", 0.4036, 0.7805, 0.8351], ["Y", 0.0837, 0.7426, 0.8303], ["O", 0.9242, 0.9017, 0.6502], ["O", 0.4378, 0.881, 0.7231], ["O", 0.6365, 0.9813, 0.7867], ["Y", 0.0512, 0.505, 0.9325], ["Ti", 0.0188, 0.5829, 0.5238], ["Y", 0.2983, 0.3852, 0.524], ["Y", 0.8134, 0.0194, 0.6049], ["Y", 0.0582, 0.9234, 0.5418], ["O", 0.9672, 0.0799, 0.5684], ["O", 0.3699, 0.6294, 0.6485], ["Y", 0.2109, 0.3272, 0.7202], ["O", 0.1784, 0.5995, 0.6115], ["O", 0.0348, 0.3314, 0.9583], ["O", 0.5107, 0.8247, 0.9459], ["Y", 0.6005, 0.5835, 0.819], ["O", 0.033, 0.5983, 0.7913], ["O", 0.3464, 0.3247, 0.9687], ["O", 0.8714, 0.5511, 0.5332], ["Ti", 0.2152, 0.5937, 0.6691], ["Y", 0.9305, 0.1966, 0.8685], ["O", 0.702, 0.5601, 0.8768], ["Ti", 0.5671, 0.4721, 0.5809], ["O", 0.4142, 0.2408, 0.547], ["Y", 0.7456, 0.9099, 0.8381], ["Ti", 0.7936, 0.9117, 0.5139], ["O", 0.2083, 0.4149, 0.6504], ["O", 0.0617, 0.2113, 0.7065]]}, "structure_after_r2scan": {"lattice_angstrom": [[11.771, 0.0, 0.0], [0.0, 11.771, 0.0], [0.0, 0.0, 33.461]], "sites_fractional": [["Al", 0.0271, 0.9787, 0.4513], ["In", 0.2814, 0.2905, 0.4321], ["Al", 0.9708, 0.4905, 0.4369], ["In", 0.2756, 0.7631, 0.4515], ["Al", 0.4712, 0.0089, 0.4391], ["In", 0.7746, 0.2614, 0.4359], ["Al", 0.5, 0.4873, 0.4388], ["In", 0.6969, 0.7047, 0.4418], ["As", 0.1097, 0.3812, 0.3951], ["As", 0.3778, 0.1309, 0.3907], ["As", 0.1179, 0.854, 0.4015], ["As", 0.3901, 0.6311, 0.3994], ["As", 0.6125, 0.3601, 0.3937], ["As", 0.9095, 0.1163, 0.4021], ["As", 0.6068, 0.8776, 0.4009], ["As", 0.8693, 0.6333, 0.3967], ["Al", 0.0031, 0.2479, 0.3526], ["In", 0.2398, 0.9908, 0.3533], ["Al", 0.9962, 0.7478, 0.353], ["In", 0.2521, 0.507, 0.3532], ["Al", 0.4999, 0.2477, 0.349], ["In", 0.7563, 0.0012, 0.3563], ["Al", 0.4994, 0.7525, 0.3527], ["In", 0.7445, 0.4959, 0.3522], ["As", 0.1142, 0.125, 0.3078], ["As", 0.3858, 0.375, 0.3078], ["As", 0.1142, 0.625, 0.3078], ["As", 0.3858, 0.875, 0.3078], ["As", 0.6142, 0.125, 0.3078], ["As", 0.8858, 0.375, 0.3078], ["As", 0.6142, 0.625, 0.3078], ["As", 0.8858, 0.875, 0.3078], ["Al", 0.0, 0.0, 0.2638], ["In", 0.25, 0.25, 0.2638], ["Al", 0.0, 0.5, 0.2638], ["In", 0.25, 0.75, 0.2638], ["Al", 0.5, 0.0, 0.2638], ["In", 0.75, 0.25, 0.2638], ["Al", 0.5, 0.5, 0.2638], ["In", 0.75, 0.75, 0.2638], ["As", 0.1142, 0.375, 0.2199], ["As", 0.3858, 0.125, 0.2199], ["As", 0.1142, 0.875, 0.2199], ["As", 0.3858, 0.625, 0.2199], ["As", 0.6142, 0.375, 0.2199], ["As", 0.8858, 0.125, 0.2199], ["As", 0.6142, 0.875, 0.2199], ["As", 0.8858, 0.625, 0.2199], ["Al", 0.0, 0.25, 0.1759], ["In", 0.25, 0.0, 0.1759], ["Al", 0.0, 0.75, 0.1759], ["In", 0.25, 0.5, 0.1759], ["Al", 0.5, 0.25, 0.1759], ["In", 0.75, 0.0, 0.1759], ["Al", 0.5, 0.75, 0.1759], ["In", 0.75, 0.5, 0.1759], ["As", 0.1142, 0.125, 0.1319], ["As", 0.3858, 0.375, 0.1319], ["As", 0.1142, 0.625, 0.1319], ["As", 0.3858, 0.875, 0.1319], ["As", 0.6142, 0.125, 0.1319], ["As", 0.8858, 0.375, 0.1319], ["As", 0.6142, 0.625, 0.1319], ["As", 0.8858, 0.875, 0.1319], ["Al", 0.9981, 0.0018, 0.0891], ["In", 0.2522, 0.2491, 0.0881], ["Al", 0.0005, 0.501, 0.0884], ["In", 0.2569, 0.7428, 0.0863], ["Al", 0.5022, 0.9993, 0.087], ["In", 0.743, 0.2561, 0.0847], ["Al", 0.5026, 0.4974, 0.0842], ["In", 0.7483, 0.7513, 0.0879], ["As", 0.1281, 0.3894, 0.0457], ["As", 0.3821, 0.1168, 0.0435], ["As", 0.0986, 0.8589, 0.049], ["As", 0.4033, 0.6319, 0.0374], ["As", 0.5967, 0.3631, 0.0338], ["As", 0.8983, 0.1395, 0.0444], ["As", 0.6195, 0.8802, 0.0408], ["As", 0.8771, 0.617, 0.0447], ["Al", 0.0393, 0.2474, 0.0019], ["In", 0.2186, 0.0, 0.0098], ["Al", 0.9759, 0.7511, 0.0007], ["In", 0.2884, 0.4754, 0.9977], ["Al", 0.4518, 0.2321, 0.9864], ["In", 0.7814, 0.9926, 0.0046], ["Al", 0.5372, 0.7472, 0.9902], ["In", 0.7259, 0.5189, 0.9989], ["Y", 0.6213, 0.7146, 0.9051], ["Ti", 0.8199, 0.5265, 0.6407], ["O", 0.1362, 0.9874, 0.487], ["O", 0.818, 0.593, 0.6908], ["O", 0.5108, 0.1405, 0.9509], ["O", 0.9198, 0.4008, 0.7239], ["O", 0.3906, 0.0973, 0.6345], ["Y", 0.7064, 0.2595, 0.8181], ["Y", 0.5054, 0.5089, 0.6751], ["O", 0.6185, 0.5537, 0.4614], ["Y", 0.3333, 0.6633, 0.5778], ["Y", 0.079, 0.4374, 0.827], ["O", 0.7111, 0.881, 0.7166], ["O", 0.0547, 0.885, 0.7406], ["Ti", 0.0788, 0.1609, 0.5861], ["O", 0.7786, 0.3756, 0.6455], ["Y", 0.2991, 0.5089, 0.8819], ["Ti", 0.1139, 0.4226, 0.6032], ["O", 0.7732, 0.0908, 0.8555], ["O", 0.5048, 0.7623, 0.5733], ["O", 0.052, 0.566, 0.4712], ["O", 0.1261, 0.4773, 0.5482], ["Y", 0.9982, 0.5716, 0.7268], ["O", 0.9121, 0.0498, 0.7465], ["Y", 0.5227, 0.9528, 0.6045], ["O", 0.8616, 0.409, 0.4564], ["Y", 0.4827, 0.8331, 0.5135], ["Ti", 0.4086, 0.7623, 0.6837], ["O", 0.6199, 0.4057, 0.7927], ["Y", 0.3036, 0.5708, 0.7656], ["O", 0.1165, 0.3297, 0.776], ["O", 0.5278, 0.1843, 0.8041], ["O", 0.3279, 0.725, 0.5126], ["Y", 0.3087, 0.0776, 0.5106], ["Y", 0.7769, 0.7852, 0.6686], ["O", 0.4015, 0.4889, 0.5684], ["Y", 0.0239, 0.7162, 0.6136], ["O", 0.9733, 0.4919, 0.6336], ["O", 0.0629, 0.8483, 0.8904], ["O", 0.826, 0.4827, 0.948], ["O", 0.8964, 0.3155, 0.8206], ["Y", 0.593, 0.781, 0.7543], ["O", 0.7112, 0.0168, 0.5348], ["O", 0.8159, 0.1362, 0.6652], ["O", 0.9077, 0.861, 0.8137], ["O", 0.7426, 0.2988, 0.8888], ["Y", 0.6469, 0.2436, 0.6504], ["O", 0.136, 0.9167, 0.8085], ["Y", 0.7311, 0.4445, 0.5072], ["O", 0.8363, 0.6708, 0.6152], ["O", 0.2865, 0.1025, 0.8985], ["O", 0.0103, 0.0996, 0.8176], ["O", 0.0799, 0.6732, 0.6758], ["O", 0.8962, 0.865, 0.9825], ["O", 0.9169, 0.9288, 0.4825], ["Y", 0.6924, 0.706, 0.5739], ["Y", 0.0262, 0.011, 0.6918], ["O", 0.3024, 0.8579, 0.8826], ["O", 0.1997, 0.2959, 0.5791], ["O", 0.4613, 0.6601, 0.7828], ["Y", 0.6594, 0.1306, 0.9105], ["Y", 0.7437, 0.4548, 0.7418], ["O", 0.6834, 0.7881, 0.5038], ["O", 0.4533, 0.6218, 0.8725], ["O", 0.6858, 0.8655, 0.6187], ["Y", 0.239, 0.8668, 0.7524], ["O", 0.6157, 0.3863, 0.7045], ["O", 0.2439, 0.7284, 0.7981], ["O", 0.3888, 0.9501, 0.8021], ["O", 0.041, 0.6819, 0.9612], ["O", 0.1931, 0.0621, 0.5645], ["O", 0.3909, 0.4134, 0.4639], ["O", 0.5715, 0.1436, 0.7027], ["Y", 0.7297, 0.0636, 0.7278], ["O", 0.62, 0.561, 0.5433], ["O", 0.3769, 0.9122, 0.4627], ["Y", 0.959, 0.2344, 0.765], ["Ti", 0.5104, 0.0347, 0.8163], ["Y", 0.1913, 0.753, 0.928], ["O", 0.5472, 0.0117, 0.8701], ["Y", 0.1877, 0.2287, 0.9298], ["O", 0.6009, 0.7742, 0.8358], ["O", 0.8594, 0.8587, 0.5596], ["O", 0.2672, 0.4808, 0.8199], ["O", 0.5455, 0.6929, 0.6941], ["Ti", 0.9937, 0.9622, 0.7865], ["O", 0.6423, 0.5545, 0.6216], ["O", 0.1569, 0.3746, 0.8884], ["O", 0.2369, 0.2363, 0.4883], ["O", 0.1386, 0.1452, 0.9875], ["O", 0.1477, 0.6225, 0.8769], ["O", 0.6987, 0.2648, 0.4909], ["O", 0.2616, 0.9054, 0.9602], ["Y", 0.5917, 0.1715, 0.5319], ["Y", 0.5022, 0.293, 0.7464], ["O", 0.6318, 0.6469, 0.9701], ["O", 0.2215, 0.9791, 0.6924], ["O", 0.1689, 0.509, 0.7171], ["Y", 0.9359, 0.2904, 0.6646], ["O", 0.0946, 0.0988, 0.6343], ["O", 0.2809, 0.7059, 0.7114], ["O", 0.0054, 0.2979, 0.6036], ["Y", 0.3604, 0.2653, 0.6095], ["O", 0.7847, 0.0544, 0.9454], ["Y", 0.2401, 0.9755, 0.6242], ["O", 0.5031, 0.3653, 0.6307], ["O", 0.4316, 0.9758, 0.5499], ["O", 0.4997, 0.0894, 0.4809], ["Y", 0.4027, 0.0512, 0.6986], ["O", 0.0372, 0.09, 0.9045], ["O", 0.7668, 0.8356, 0.897], ["O", 0.6381, 0.3473, 0.5615], ["O", 0.0415, 0.7151, 0.5435], ["O", 0.3467, 0.2004, 0.7281], ["O", 0.9376, 0.4723, 0.8787], ["O", 0.6977, 0.6243, 0.7679], ["O", 0.636, 0.1095, 0.6033], ["O", 0.3947, 0.8675, 0.6433], ["O", 0.2374, 0.5544, 0.9449], ["O", 0.7581, 0.2341, 0.7577], ["Ti", 0.7954, 0.4509, 0.8969], ["Y", 0.1631, 0.997, 0.8671], ["Y", 0.4019, 0.9733, 0.9239], ["Y", 0.914, 0.9248, 0.9219], ["O", 0.3928, 0.4391, 0.7256], ["O", 0.1516, 0.8406, 0.5956], ["Y", 0.3973, 0.7723, 0.835], ["Y", 0.0769, 0.7361, 0.8302], ["O", 0.9186, 0.8941, 0.6501], ["O", 0.4306, 0.8728, 0.7245], ["O", 0.6303, 0.9753, 0.7867], ["Y", 0.0454, 0.5001, 0.9321], ["Ti", 0.0182, 0.5752, 0.5237], ["Y", 0.2959, 0.3776, 0.5236], ["Y", 0.8089, 0.011, 0.6047], ["Y", 0.0563, 0.9149, 0.5416], ["O", 0.9625, 0.0714, 0.5678], ["O", 0.3636, 0.625, 0.6484], ["Y", 0.2061, 0.3183, 0.7199], ["O", 0.1724, 0.591, 0.6118], ["O", 0.0321, 0.3265, 0.9578], ["O", 0.5055, 0.819, 0.9457], ["Y", 0.5934, 0.5755, 0.8193], ["O", 0.0286, 0.5914, 0.7906], ["O", 0.3436, 0.3207, 0.9675], ["O", 0.8724, 0.5408, 0.5342], ["Ti", 0.2097, 0.5882, 0.669], ["Y", 0.926, 0.1913, 0.8684], ["O", 0.696, 0.5548, 0.8768], ["Ti", 0.5623, 0.4655, 0.5812], ["O", 0.4088, 0.235, 0.548], ["Y", 0.7377, 0.9049, 0.8385], ["Ti", 0.7913, 0.904, 0.5146], ["O", 0.2069, 0.4046, 0.6492], ["O", 0.0562, 0.2044, 0.7061]]}, "definitions": "The barrier for holes is the channel's valence edge less the insulator's, and that for electrons is the insulator's conduction edge less the channel's. By our own rule, the glass's valence edge passes over one filled level for every 20 anions, which in oxides usually puts it 0.2 to 0.7 eV under the highest, and with nitrogen can put it further. Its conduction edge passes over up to as many empty levels that are spread over fewer than ten atoms.", "run_times": ["r²SCAN and HSE06 on the channel's crystal in our DFT code (8 atoms): 322 s on 16 vCPUs (Intel Xeon).", "melt, quench and vibrations of the glass with PET-MAD, 6 runs (104 atoms): 2,164 to 2,673 s each on 4 vCPUs (AMD EPYC).", "r²SCAN relaxation of the glass in our DFT code, 6 runs (104 atoms): 203 to 1,506 s each on 16 vCPUs (AMD EPYC, Intel Xeon).", "levels of the glass in our DFT code, once with HSE06 and twice with dielectric-dependent PBE0, 6 runs (104 atoms): 273 to 730 s each on 16 vCPUs (AMD EPYC, Intel Xeon).", "melt and quench of the insulator on the channel with PET-MAD, 10 runs (243 atoms): 545 to 1,285 s each on 16 vCPUs (AMD EPYC, Intel Xeon).", "r²SCAN relaxation of the stack in our DFT code, 10 runs (243 atoms): 254 to 771 s each on 16 vCPUs (AMD EPYC, Intel Xeon)."]}